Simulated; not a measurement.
{"formula": "MgCrSiO5", "space_group": "C2/c", "property": "refractive index and optical absorption", "method": {"name": "r²SCAN+U by independent particles, moved to HSE06's gap, without excitons, local fields, phonons or spin–orbit coupling", "program": "dft", "known_error": "We have no test on magnets, and in our tests on 54 other crystals with direct gaps over 1.2 eV, it missed the refractive index measured below the gap by 3% on average."}, "notes": ["HSE06 can hold up moments and open a false gap in a compound that is really a metal, as many with one d electron or a mixed valence are.", "The onsets share the error of HSE06's gap. In our tests on 44 magnetic insulators of 3d metals, HSE06 missed the measured gap, mostly an edge of absorption, by 0.7 eV on average, and was usually too wide.", "The remaining notes are on the crystal's structure and ground state.", "r²SCAN+U can choose the wrong magnetic order, or give one to a crystal that really has none."], "caution": "Some of these results are doubtful; see the notes after them.", "values": {"refractive_index_at_long_wavelengths": 2.2, "electronic_permittivity": 4.9, "refractive_index_at_589_nm": 2.84, "refractive_index_at_589_nm_by_polarisation": {"along b": 2.08, "nearly perpendicular to the bc plane": 2.35, "at 10° from c": 4.08}, "birefringence_at_long_wavelengths": 0.622, "birefringence_at_589_nm": 2.001, "abbe_number": null, "onset_of_direct_absorption_at_1_per_μm_eV": 1.8, "onset_above_band_gap_eV": 0.21, "onset_of_direct_absorption_at_10_per_μm_eV": 2.15, "direct_absorption_at_589_nm_per_μm": 5.9, "efficiency_of_an_ideal_solar_cell_0.5_μm_thick_by_direct_absorption_percent": 23.3}, "structure": {"cell": {"a": 6.296, "b": 8.314, "c": 6.816, "beta": 114.25}, "sites": [["Mg", "4e", 0, 0.3288, 0.25], ["Cr", "4a", 0, 0, 0], ["Si", "4e", 0, 0.6787, 0.25], ["O", "4e", 0, 0.0837, 0.25], ["O", "8f", 0.1219, 0.2124, 0.6275], ["O", "8f", 0.181, 0.4484, 0.9172]], "relaxed_in": "r²SCAN+U (U = 1 eV on Cr)", "starting_structure": "a calculated one from the Alexandria database"}, "ground_state": {"method": "r²SCAN+U", "program": "dft", "energy_above_hull_meV_per_atom": 97, "magnetic_order": "antiferromagnetic", "kind_of_order_is_decided_in_this_method": false}, "notes_on_the_results": {"notes": ["Every transition is moved up by 1.22 eV, which makes the least direct gap 1.75 eV, as in HSE06. The band gap in HSE06 is 1.59 eV, and without phonons nothing is absorbed between the two.", "The transition across r²SCAN+U's least direct gap is forbidden or nearly so: its Kane energy 2|p|²/m is under 0.01 eV. No transition at that point up to 3.0 eV higher has a mean Kane energy of 1 eV.", "Some polarisation reaches 1 per μm at 1.78 eV, and at 2.18 eV all of them do, a spread of 0.40 eV. The first polarisation lies at 38° from c and the last along b, 90° apart.", "Up to 9 eV, the mean ε₂, smoothed by 0.1 eV, has peaks of 4.9 at 2.3 eV, 2.7 at 5.2 eV, 3.5 at 6.4 eV and 3.5 at 7.5 eV.", "Light of 589 nm lies above the direct gap, so the index there is the real part of a complex one, which we haven't tested and which can change fast with the wavelength. The mean index doesn't rise from 656 nm to 486, where it is 2.61 and 2.16, so it has no Abbe number.", "The mean indices, the absorption, its onsets and the efficiency are from n and k averaged over the three principal polarisations, whose permittivities are the eigenvalues of the complex tensor. The electronic permittivity is the mean of those eigenvalues in the static limit, and so needn't be the mean index squared. At 589 nm the three polarisations have indices of 2.08, 2.36 and 4.07, and coefficients 4πk/λ of 0.31, 1.4 and 16 per μm. The onsets that are given for single polarisations are for linear ones, which needn't be these. Where the polarisations differ much, a real film or powder can be far from their mean, depending on its grains' size and orientation.", "Sunlight (AM1.5G) offers 25.8 mA/cm² above the band gap of 1.59 eV, of which a film 500 nm thick on a mirror, with no reflection at its front, absorbs 19.7 by direct transitions. With only the radiative loss of a perfect absorber with that gap, a film's efficiency would be 23.3%. That is as uncertain as the absorption near the edge.", "The shift exceeds the gap that it corrects, so the strength of the absorption near the edge is uncertain. Where that absorption is strong, the index is uncertain too, even at long wavelengths. In a magnet one shift for all transitions is crude, and those within an ion's own shell, which colour many such crystals, are missing.", "The remaining notes are on the crystal's structure and ground state.", "The magnetic order is undecided, since the lowest states are too close to rank with confidence.", "The gap depends on the order: in r²SCAN+U and on the same k-points, another state, with a net moment of 2.0 μB per formula unit, has a gap that is 0.13 eV narrower.", "In our tests on oxides of tetravalent or pentavalent Cr, so narrow a gap in r²SCAN with a U was typically a quarter of HSE06's. So it may be several times too narrow, though the only one that we could set against measurement was too wide."]}, "run_times": {"this_property": ["HSE06 single point with band energies (32 atoms, 24 k-points, bands at 6 k-points, spin-polarised): 88 s on 16 vCPUs (AMD EPYC).", "r²SCAN+U single point with independent-particle optics (32 atoms, 144 k-points, 72-point k-mesh for the optics, 215 bands, k·p interpolation between the k-points, spin-polarised): 2.0 min on 16 vCPUs (AMD EPYC).", "r²SCAN+U single point with independent-particle optics (32 atoms, 144 k-points, 1 k-point for the optics, 59 empty bands, spin-polarised): 92 s on 16 vCPUs (AMD EPYC).", "Together these used 80 vCPU-minutes."]}}